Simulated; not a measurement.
{"material": "amorphous Hf₀.₆La₀.₄O₁.₅₄N₀.₁₇ on 4H-SiC", "family": "amorphous insulators on GaN and silicon carbide", "design": {"channel": "4H-SiC", "host": "Hf", "guest": "La", "share": 0.4, "nitrogen": 0.1}, "what": "one cell of amorphous Hf₀.₆La₀.₄O₁.₅₄N₀.₁₇", "formula": "Hf21La14N6O54", "method": "Quenched from the melt with the learned potential PET-MAD, which also gave the vibrations, and relaxed with its cell in r²SCAN (our DFT code). The gap with vibrations is from one snapshot, so its difference from the gap at rest is noisy. A gap is at Γ. It passes over one filled level for every 20 anions, and up to as many empty ones that are spread over fewer than ten atoms. The optical permittivity is from r²SCAN in VASP.", "check_against_measurements": {"summary": "Barriers for holes were compared with 18 photoemission values from three groups, mostly of simple oxides on GaN. A change of insulator within one group's values was 0.63 eV off, against 1.03 eV for predicting no change, but among the metal oxides alone it was hardly better than predicting no change. Barriers for electrons failed the same check (1.6 eV off, no better than no change), and oxynitrides, the interface's own dipole and the other properties are unchecked.", "properties": {"barrier for holes": {"bar": "missed, with an error in a change of 0.63 eV, where 0.5 was allowed and predicting no change gives 1.03", "least_change_taken_as_resolved": "0.65 eV"}}, "failed": {"barrier for electrons": "an error in a change of 1.63 eV, against a bar of 0.50 and 1.60 for predicting no change"}}, "known_limit": "Against 12 measured cases on GaN and SiC, ten of this method's conduction edges were within about 0.8 eV, as often high as low. MgO's was about 3 eV too low, and that of an oxide of Al and Ti 1.5 eV too high. So a change in the barrier for electrons between insulators was no better than predicting none.", "caveats": ["By our own rule, a cell is partly crystallised if its cations' strongest Bragg peak is over half a perfect crystal's. Glassy ones have 0.15 to 0.4 of it, and some lie between.", "The hybrid's gaps of these glasses can miss those of real films by about 2 eV either way. Silica's is 9.9 eV against a measured 8.9 (Afanas'ev and Stesmans, 2000), and MgO's barriers on GaN are 2.3 eV for holes and 0.1 for electrons, against a measured 1.2 and 2.8 (Supardan and colleagues, 2019)."], "quench_ps": 13.8, "partly_crystallised": false, "density_g_cm3": 8.112, "optical_permittivity_zz": 4.532, "gap_ev": {"r2scan": 3.67, "hse06": 4.559, "dielectric_dependent_pbe0": 5.064, "dielectric_dependent_pbe0_with_vibrations": 4.702}, "cations": {"Hf": {"anions_around": 5.952, "median_bond_angstrom": 2.099}, "La": {"anions_around": 7.429, "median_bond_angstrom": 2.544}}, "largest_force_left_ev_angstrom": 0.041, "structure_from_learned_potential": {"lattice_angstrom": [[11.048, 0.0, 0.0], [0.0, 11.048, 0.0], [0.0, 0.0, 11.048]], "sites_fractional": [["O", 0.6919, 0.574, 0.0095], ["O", 0.1925, 0.0552, 0.7774], ["O", 0.759, 0.0163, 0.9771], ["Hf", 0.878, 0.3387, 0.3503], ["Hf", 0.3941, 0.9053, 0.6046], ["O", 0.0621, 0.3754, 0.3602], ["La", 0.117, 0.1897, 0.9205], ["O", 0.2581, 0.6108, 0.1925], ["Hf", 0.7805, 0.6971, 0.8986], ["La", 0.703, 0.8603, 0.6174], ["Hf", 0.3126, 0.1612, 0.3823], ["Hf", 0.7098, 0.4822, 0.194], ["O", 0.6335, 0.3469, 0.0881], ["O", 0.8742, 0.794, 0.0289], ["Hf", 0.8907, 0.7182, 0.3522], ["La", 0.5002, 0.4069, 0.4115], ["La", 0.8155, 0.1847, 0.1049], ["O", 0.6393, 0.814, 0.8969], ["O", 0.3169, 0.2713, 0.7749], ["O", 0.9534, 0.093, 0.8225], ["N", 0.6928, 0.3583, 0.3382], ["La", 0.0196, 0.7507, 0.6772], ["Hf", 0.9986, 0.4508, 0.8136], ["O", 0.6343, 0.8571, 0.3818], ["O", 0.0299, 0.6625, 0.2491], ["Hf", 0.2965, 0.6396, 0.5981], ["O", 0.6505, 0.408, 0.6447], ["O", 0.1992, 0.2176, 0.1127], ["O", 0.4714, 0.7312, 0.6425], ["O", 0.9675, 0.5372, 0.6469], ["N", 1.0, 0.0555, 0.0663], ["Hf", 0.1709, 0.1663, 0.6367], ["Hf", 0.3003, 0.432, 0.8437], ["La", 0.4491, 0.2028, 0.0956], ["La", 0.4875, 0.1732, 0.6791], ["O", 0.2411, 0.8058, 0.6734], ["Hf", 0.0839, 0.416, 0.5346], ["O", 0.5331, 0.5457, 0.2463], ["O", 0.4055, 0.4959, 0.5929], ["La", 0.0927, 0.7097, 0.0438], ["La", 0.4476, 0.6079, 0.0564], ["Hf", 0.2685, 0.9086, 0.8575], ["Hf", 0.5498, 0.7076, 0.3542], ["O", 0.879, 0.1562, 0.3256], ["O", 0.2262, 0.2919, 0.5109], ["O", 0.1319, 0.4237, 0.9389], ["O", 0.3582, 0.414, 0.017], ["O", 0.8581, 0.8373, 0.778], ["O", 0.1281, 0.0895, 0.3442], ["N", 0.194, 0.8593, 0.1982], ["O", 0.4725, 0.5183, 0.8342], ["O", 0.4947, 0.7785, 0.1888], ["O", 0.7324, 0.6728, 0.2558], ["La", 0.6567, 0.3861, 0.8886], ["Hf", 0.5954, 0.996, 0.8827], ["O", 0.4797, 0.2053, 0.4627], ["O", 0.3205, 0.7735, 0.9813], ["La", 0.652, 0.0904, 0.3921], ["O", 0.5405, 0.9854, 0.5485], ["N", 0.0721, 0.3133, 0.7034], ["O", 0.5086, 0.9851, 0.0412], ["O", 0.0513, 0.8257, 0.4364], ["O", 0.2087, 0.561, 0.7427], ["O", 0.0286, 0.0869, 0.5672], ["O", 0.8621, 0.3459, 0.8632], ["O", 0.6238, 0.6003, 0.495], ["O", 0.267, 0.0148, 0.0077], ["O", 0.6771, 0.0656, 0.7277], ["O", 0.8469, 0.7165, 0.5352], ["O", 0.869, 0.8941, 0.2937], ["O", 0.6607, 0.0877, 0.194], ["O", 0.1654, 0.5836, 0.4871], ["O", 0.5535, 0.192, 0.8948], ["O", 0.0881, 0.8488, 0.8823], ["Hf", 0.927, 0.9513, 0.9278], ["Hf", 0.7977, 0.5243, 0.5601], ["O", 0.3604, 0.734, 0.4279], ["O", 0.3514, 0.3141, 0.2821], ["N", 0.4325, 0.9644, 0.7725], ["Hf", 0.3718, 0.9029, 0.1328], ["O", 0.304, 0.0595, 0.548], ["Hf", 0.553, 0.5701, 0.6761], ["Hf", 0.1873, 0.7298, 0.3254], ["La", 0.1814, 0.41, 0.1878], ["Hf", 0.9687, 0.0049, 0.4094], ["N", 0.3653, 0.0539, 0.244], ["O", 0.9551, 0.6191, 0.8785], ["O", 0.8767, 0.3948, 0.1708], ["O", 0.8899, 0.3529, 0.537], ["Hf", 0.1523, 0.0456, 0.17], ["O", 0.7251, 0.616, 0.7336], ["O", 0.8159, 0.0092, 0.5186], ["La", 0.8585, 0.1782, 0.6711], ["La", 0.7017, 0.8767, 0.1499], ["O", 0.8688, 0.5334, 0.3942]]}, "structure_after_r2scan": {"lattice_angstrom": [[11.032, -0.015, 0.06], [-0.015, 10.919, 0.037], [0.06, 0.037, 11.286]], "sites_fractional": [["O", 0.6893, 0.5749, 0.0089], ["O", 0.1996, 0.0564, 0.778], ["O", 0.76, 0.0211, 0.9765], ["Hf", 0.8777, 0.3425, 0.3504], ["Hf", 0.3942, 0.9073, 0.6136], ["O", 0.0624, 0.3758, 0.3611], ["La", 0.1236, 0.1892, 0.9205], ["O", 0.2575, 0.6078, 0.1901], ["Hf", 0.7787, 0.6974, 0.8967], ["La", 0.7031, 0.8604, 0.6225], ["Hf", 0.3117, 0.1589, 0.3835], ["Hf", 0.7076, 0.4812, 0.1913], ["O", 0.6373, 0.343, 0.0869], ["O", 0.8722, 0.7919, 0.0263], ["Hf", 0.8926, 0.7193, 0.3558], ["La", 0.4968, 0.4081, 0.4097], ["La", 0.8164, 0.1858, 0.1089], ["O", 0.6395, 0.8162, 0.9004], ["O", 0.3179, 0.2768, 0.7729], ["O", 0.9604, 0.0928, 0.8229], ["N", 0.6924, 0.3618, 0.3363], ["La", 0.0206, 0.7493, 0.6836], ["Hf", 0.9991, 0.4498, 0.8111], ["O", 0.6306, 0.859, 0.3774], ["O", 0.0298, 0.66, 0.2502], ["Hf", 0.2956, 0.6386, 0.5929], ["O", 0.6505, 0.4049, 0.6483], ["O", 0.2014, 0.2176, 0.1111], ["O", 0.4714, 0.7316, 0.6372], ["O", 0.9656, 0.5357, 0.648], ["N", 0.0001, 0.0543, 0.0661], ["Hf", 0.1702, 0.164, 0.637], ["Hf", 0.3019, 0.4366, 0.8418], ["La", 0.4487, 0.2061, 0.0974], ["La", 0.4898, 0.1769, 0.6778], ["O", 0.2401, 0.8047, 0.6697], ["Hf", 0.081, 0.4146, 0.5332], ["O", 0.5326, 0.5436, 0.2435], ["O", 0.4043, 0.4926, 0.5939], ["La", 0.0897, 0.7115, 0.0478], ["La", 0.4483, 0.6073, 0.0553], ["Hf", 0.2698, 0.9088, 0.8633], ["Hf", 0.5504, 0.7062, 0.3525], ["O", 0.8796, 0.1578, 0.328], ["O", 0.2221, 0.2896, 0.5101], ["O", 0.1314, 0.422, 0.9334], ["O", 0.3586, 0.416, 0.0135], ["O", 0.8579, 0.841, 0.7798], ["O", 0.1272, 0.0892, 0.3417], ["N", 0.1932, 0.8566, 0.1951], ["O", 0.4736, 0.521, 0.8312], ["O", 0.4971, 0.7792, 0.1885], ["O", 0.7353, 0.6706, 0.2583], ["La", 0.655, 0.3855, 0.8883], ["Hf", 0.5952, 0.0006, 0.8856], ["O", 0.4804, 0.2048, 0.4598], ["O", 0.3206, 0.7716, 0.9831], ["La", 0.654, 0.0875, 0.3924], ["O", 0.5427, 0.9847, 0.5531], ["N", 0.0684, 0.3103, 0.7006], ["O", 0.5072, 0.9894, 0.0412], ["O", 0.0519, 0.8249, 0.4303], ["O", 0.2073, 0.5603, 0.7378], ["O", 0.0314, 0.0798, 0.5676], ["O", 0.8605, 0.3464, 0.8603], ["O", 0.6236, 0.5986, 0.4942], ["O", 0.2664, 0.0147, 0.0083], ["O", 0.6769, 0.07, 0.7318], ["O", 0.8476, 0.7201, 0.5367], ["O", 0.8677, 0.8963, 0.2958], ["O", 0.6626, 0.0847, 0.1962], ["O", 0.1617, 0.5843, 0.4886], ["O", 0.5488, 0.1951, 0.8951], ["O", 0.0896, 0.8494, 0.8833], ["Hf", 0.9266, 0.9532, 0.9283], ["Hf", 0.7981, 0.5255, 0.5625], ["O", 0.3615, 0.7202, 0.4205], ["O", 0.3476, 0.3142, 0.2844], ["N", 0.435, 0.9637, 0.7759], ["Hf", 0.3731, 0.9034, 0.1334], ["O", 0.3064, 0.0601, 0.5489], ["Hf", 0.5514, 0.5681, 0.6729], ["Hf", 0.1877, 0.7269, 0.3228], ["La", 0.178, 0.4094, 0.1884], ["Hf", 0.9685, 0.0056, 0.4112], ["N", 0.3628, 0.0529, 0.2438], ["O", 0.9541, 0.6205, 0.8729], ["O", 0.8788, 0.3987, 0.1744], ["O", 0.8876, 0.3503, 0.5349], ["Hf", 0.1504, 0.0455, 0.1699], ["O", 0.7209, 0.62, 0.733], ["O", 0.8153, 0.0101, 0.5203], ["La", 0.8616, 0.1771, 0.6735], ["La", 0.7034, 0.8749, 0.15], ["O", 0.8736, 0.5351, 0.4026]]}, "run_times": ["r²SCAN and HSE06 on the channel's crystal in our DFT code (8 atoms): 8 s on 16 vCPUs (Intel Xeon).", "melt, quench and vibrations of the glass with PET-MAD, 6 runs (95 atoms): 2,082 to 2,188 s each on 4 vCPUs (AMD EPYC).", "r²SCAN relaxation of the glass in our DFT code, 6 runs (95 atoms): 188 to 1,425 s each on 16 vCPUs (AMD EPYC, Intel Xeon).", "levels of the glass in our DFT code, once with HSE06 and twice with dielectric-dependent PBE0, 6 runs (95 atoms): 432 to 1,003 s each on 16 vCPUs (AMD EPYC, Intel Xeon).", "melt and quench of the insulator on the channel with PET-MAD, 10 runs (269 atoms): 1,125 to 1,647 s each on 16 vCPUs (AMD EPYC).", "r²SCAN relaxation of the stack in our DFT code, 10 runs (365 atoms): 278 to 501 s each on 16 vCPUs (Intel Xeon)."]}